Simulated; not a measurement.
{"formula": "YPTeSe3", "space_group": "P-1", "property": "band gap", "method": {"name": "HSE06, without phonons or spin–orbit coupling, but for the values that name the coupling", "program": "dft", "known_error": "In our tests on 150 semiconductors to which it gave 1 to 4 eV, HSE06 missed the measured gap by 0.3 eV on average, and was up to about 1 eV too narrow in ionic ones."}, "notes": ["HSE06's band edges were sought on its k-mesh, at points where the ground state's bands lie at or near their edges, and where its own levels pointed to a narrower gap. So a place that symmetry doesn't fix is usually taken from those bands, and is only rough.", "The change that spin–orbit coupling makes to the gap is from HSE06 made self-consistent with it.", "In our tests on 16 gaps under 4 eV, HSE06 with the coupling was 0.2 eV narrower than measured on average, and it can be 1 eV narrower in an ionic crystal.", "Coordinates of k are in the reciprocal axes of the conventional cell."], "values": {"band_gap_eV": 1.24, "gap_type": "indirect", "valence_top_at": "Γ", "conduction_bottom_at": "near k = (0.1, 0.04, 0.37)", "least_direct_gap_eV": 1.4, "least_direct_gap_at": "near k = (0.05, 0.01, 0.24)", "band_gap_with_spin_orbit_eV": 1.19, "least_direct_gap_with_spin_orbit_eV": 1.36}, "structure": {"cell": {"a": 6.779, "b": 6.881, "c": 7.113, "alpha": 88.6, "beta": 86.75, "gamma": 87.97}, "sites": [["Y", "2i", 0.1996, 0.2322, 0.068], ["P", "2i", 0.3016, 0.7512, 0.7922], ["Te", "2i", 0.3738, 0.7588, 0.1279], ["Se", "2i", 0.0984, 0.0066, 0.7401], ["Se", "2i", 0.1019, 0.5073, 0.7487], ["Se", "2i", 0.4318, 0.2539, 0.3919]], "relaxed_in": "r²SCAN+rVV10", "starting_structure": "a calculated one from the Open Quantum Materials Database"}, "ground_state": {"method": "r²SCAN+rVV10", "program": "dft", "energy_above_hull_meV_per_atom": 74, "band_gap_eV": 0.79, "band_gap_with_spin_orbit_eV": 0.76, "magnetic_order": "none"}, "run_times": {"this_property": ["HSE06 single point with band energies (12 atoms, 48 k-points, bands at 5 k-points): 26 s on 32 vCPUs (AMD EPYC).", "HSE06 single point with band energies (12 atoms, 12 k-points, bands at 2 k-points): 16 s on 16 vCPUs (AMD EPYC).", "HSE06+SOC single point with band energies (12 atoms, 12 k-points, bands at 2 k-points): 64 s on 32 vCPUs (AMD EPYC).", "Together these used 52 vCPU-minutes."]}}